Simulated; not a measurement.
{"formula": "NaPuSn2Cl8", "space_group": "P-1", "property": "effective masses", "method": {"name": "r²SCAN+rVV10 without spin–orbit coupling or phonons, as the bare bands' conductivity masses, averaged over each edge's carriers at 300 K", "program": "The DFT code and BoltzTraP2 26.3.1"}, "notes": ["A carrier's mass is the harmonic mean over directions.", "The distance to the next band is the least at one k-point, among the states within 0.1 eV of the edge.", "A density-of-states mass is that of one band with both spins which would hold as many carriers.", "The moments are held in their order, which a real crystal may have lost at 300 K. Another order, even of nearly the same energy, can halve or double a heavy mass.", "Values are capped at 50 mₑ. A heavier mass is only rough, and the interpolation's noise can make it far too light.", "In reality an actinide's 5f bands are much changed by spin–orbit coupling and by correlation, which are left out, so the figures for any edge that is made of them are only a rough guide.", "Coordinates of k are in the reciprocal axes of the conventional cell.", "The remaining notes are on the crystal's structure and ground state.", "A partly filled 5f shell has several states in r²SCAN, and a calculation can end in one that is up to 0.1 eV per atom above the lowest, with another gap and another ranking of the magnetic orders.", "r²SCAN puts the filled 5f levels of plutonium too high and the empty ones too low, so the real gap may be much wider than r²SCAN's, as it was by 1.5 to 2 eV in our tests of three dioxides.", "With spin–orbit coupling a gap in r²SCAN+rVV10 is usually too narrow, so it needn't be nearer the real one than the gap without.", "r²SCAN+rVV10 can choose the wrong magnetic order, or give one to a crystal that really has none."], "caution": "Some of these results are doubtful; see the notes after them.", "values": {"electron_mass_mₑ": 16, "electron_masses_by_direction_mₑ": {"along [1−10]": 5.6, "at 6° from [110]": "over 50", "along c": "over 50"}, "electron_density_of_states_mass_mₑ": 11, "effective_density_of_conduction_states_at_300_K_per_cm3": 8.7e+20, "conduction_bottom_at": "zone-boundary point k = (0.5, −0.5, 0.5)", "distance_to_the_next_conduction_band_of_its_spin_eV": 0.03, "distance_to_the_conduction_bottom_of_the_other_spin_eV": 1.54, "hole_mass_mₑ": "over 50", "hole_masses_by_direction_mₑ": {"at 9° from the normal to the bc plane": "over 50", "at 12° from b": "over 50", "at 10° from c": "over 50"}, "hole_density_of_states_mass_mₑ": 21, "effective_density_of_valence_states_at_300_K_per_cm3": 2.3e+21, "valence_top_at": "zone-boundary point k = (0, 0, 0.5)", "distance_to_the_next_valence_band_of_its_spin_eV": 0.09, "distance_to_the_valence_top_of_the_other_spin_eV": 0.95}, "structure": {"cell": {"a": 5.935, "b": 6.584, "c": 8.761, "alpha": 90.19, "beta": 88.84, "gamma": 90.11}, "sites": [["Na", "1a", 0, 0, 0], ["Pu", "1b", 0, 0, 0.5], ["Sn", "2i", 0.4653, 0.4966, 0.7628], ["Cl", "2i", 0.2087, 0.8117, 0.2546], ["Cl", "2i", 0.265, 0.8906, 0.7383], ["Cl", "2i", 0.2499, 0.3404, 0.4553], ["Cl", "2i", 0.2682, 0.3371, 0.0454]], "relaxed_in": "r²SCAN+rVV10", "starting_structure": "a calculated one from the Alexandria database"}, "ground_state": {"method": "r²SCAN+rVV10", "program": "dft", "energy_above_hull_meV_per_atom": 58, "magnetic_order": "ferromagnetic", "kind_of_order_is_decided_in_this_method": false}, "notes_on_the_results": {"notes": ["The conduction band comes within 0.02 eV of its bottom at the zone-boundary point k = (0, 0, 0.5) too.", "Electrons, whose edge lies at the zone-boundary point k = (0.5, −0.5, 0.5): 5.56 mₑ along [1−10], 110 at 6° from [110] and 250 along c, with a harmonic mean of 15.5. Their band comes within 0.02 eV of that edge at the zone-boundary point k = (0, 0, 0.5), where the gap counts as direct. Their density-of-states mass, that of one band with both spins which would hold as many carriers as all their valleys do, is 10.7 mₑ. At the edge's own wavevector, the next band of its spin lies 0.12 eV higher. Among the states within 0.1 eV of the edge, that vertical distance falls to about 0.03 eV. The other spin's edge lies about 1.54 eV higher.", "Holes, whose edge lies at the zone-boundary point k = (0, 0, 0.5): 610 mₑ at 9° from the normal to the bc plane, 1800 at 12° from b and 4800 at 10° from c, with a harmonic mean of 1200. Their density-of-states mass, that of one band with both spins which would hold as many carriers as all their valleys do, is 20.6 mₑ. At the edge's own wavevector, the next band of its spin lies 0.12 eV lower. Among the states within 0.1 eV of the edge, that vertical distance falls to about 0.09 eV. The other spin's edge lies about 0.95 eV lower.", "The gap of these bands, 1.10 eV, is well under HSE06's, 3.30, so their edges may be other states than the real ones, or have other shapes.", "The remaining notes are on the crystal's structure and ground state.", "The ground state's moments on plutonium are the spins alone, without the orbital moments that spin–orbit coupling brings. The real moments on plutonium, and their order, may be quite different, or they may vanish.", "The magnetic order is undecided, since the lowest states are too close to rank with confidence."], "on_the_method": {"known_error": "We have no test on magnets or on bands as narrow as its electrons' and holes', whose masses depend strongly on the functional, and whose real carriers often hop as small polarons."}}, "run_times": {"this_property": ["r²SCAN+rVV10 single point with band energies, 4 runs (12 atoms, 120 k-points, spin-polarised): from 74 s (bands at 300 k-points) to 3.3 min (bands at 320 k-points) on 16 vCPUs, summing to 9.0 min.", "BoltzTraP2, band interpolation and Boltzmann transport (12 atoms, 5 bands, 346 irreducible k-points): 3 s on 4 vCPUs (AMD EPYC).", "Together these used 2.4 vCPU-hours."]}}